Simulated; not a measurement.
{"series": "The ions of M(EtCp)H, in the gas", "what_changes": "the central atom, M", "about": "These values are gathered from the members' own records, and the series may have further members that aren't given here. A pair of members is compared in the methods that have both. The methods disagree on it if two put it in opposite orders, each by more than any stated margin, and it's otherwise too close to tell if one is within that margin. Signs are counted likewise. A percentage is null where the mean size is within the margin. Agreement between methods doesn't show that they're right.", "quantities": [{"quantity": "the vertical ionisation energy, in eV", "methods_and_checks": ["Single points in PySCF, in a triple-zeta basis with diffuse functions (quadruple zeta for CCSD(T)), on ωB97X-D3(BJ) structures, with a shared spin–orbit shift and, unless the value is vertical, zero-point energy. A member may never have been made. The check that follows covers only the members that are marked as within it. On 24 measured vertical ionisation energies of transition metals' compounds (d⁰ and d¹⁰ halides and oxides, metallocenes and two carbonyls), ωB97M-V is off by a mean of 0.22 eV (2.3%), which passes the limit of 5% that was set beforehand, as do its trends."], "members": [{"member": "Co(EtCp)H", "note": "In ωB97M-V, Co(EtCp)H⁺ at the neutral's structure is a mixture of spins (⟨S²⟩ is 2.55, against 2.00 for a pure triplet), and no energy is corrected for that.", "ωB97M-V": 8.1, "PBE0-D3(BJ)": 8.0, "r²SCAN-D4": 7.82, "B2GP-PLYP-D3(BJ)": 8.23, "CCSD(T)": 8.16}, {"member": "Ni(EtCp)H", "note": "In ωB97M-V, Ni(EtCp)H⁺ at the neutral's structure is a mixture of spins (⟨S²⟩ is 1.13, against 0.75 for a pure doublet), and no energy is corrected for that.", "ωB97M-V": 8.06, "PBE0-D3(BJ)": 7.96, "r²SCAN-D4": 7.71, "B2GP-PLYP-D3(BJ)": 8.28, "CCSD(T)": 8.05}], "agreement": {"margin": 0.05, "all methods": {"on_each_member's_sign": {"agree": 2, "disagree": 0}, "on_each_pair's_order": {"agree": 0, "disagree": 0, "too_close_to_tell": 1}}, "PBE0-D3(BJ) against ωB97M-V": {"on_each_member's_sign": {"agree": 2, "disagree": 0}, "on_each_pair's_order": {"agree": 0, "disagree": 0, "too_close_to_tell": 1}, "mean_difference": -0.1, "mean_absolute_difference_as_percent_of_the_mean_size": 1.2, "mean_absolute_difference_in_changes_between_members_as_percent_of_their_mean_size": null}, "r²SCAN-D4 against ωB97M-V": {"on_each_member's_sign": {"agree": 2, "disagree": 0}, "on_each_pair's_order": {"agree": 0, "disagree": 0, "too_close_to_tell": 1}, "mean_difference": -0.315, "mean_absolute_difference_as_percent_of_the_mean_size": 3.9, "mean_absolute_difference_in_changes_between_members_as_percent_of_their_mean_size": null}, "B2GP-PLYP-D3(BJ) against ωB97M-V": {"on_each_member's_sign": {"agree": 2, "disagree": 0}, "on_each_pair's_order": {"agree": 0, "disagree": 0, "too_close_to_tell": 1}, "mean_difference": 0.175, "mean_absolute_difference_as_percent_of_the_mean_size": 2.2, "mean_absolute_difference_in_changes_between_members_as_percent_of_their_mean_size": null}, "CCSD(T) against ωB97M-V": {"on_each_member's_sign": {"agree": 2, "disagree": 0}, "on_each_pair's_order": {"agree": 0, "disagree": 0, "too_close_to_tell": 1}, "mean_difference": 0.025, "mean_absolute_difference_as_percent_of_the_mean_size": 0.4, "mean_absolute_difference_in_changes_between_members_as_percent_of_their_mean_size": null}}}, {"quantity": "the adiabatic ionisation energy, in eV", "methods_and_checks": ["Single points in PySCF, in a triple-zeta basis with diffuse functions (quadruple zeta for CCSD(T)), on ωB97X-D3(BJ) structures, with a shared spin–orbit shift and, unless the value is vertical, zero-point energy. A member may never have been made. Each ion has the lowest form that any start reached. Other isomers weren't searched for, and may lie lower. The check that follows covers only the members that are marked as within it. On 23 measured adiabatic ionisation energies of transition metals' compounds (small oxides, carbonyls, Cp compounds and three monofluorides), ωB97M-V is off by a mean of 0.22 eV (2.9%), which passes the limit of 5% that was set beforehand, as do its trends."], "members": [{"member": "Co(EtCp)H", "note": "Co(EtCp)H⁺ has 1 stretched or broken Co–H bond (2.32 Å) and 1 new C–H contact at a bonding distance (1.12 Å). So this value isn't comparable with an intact ion's.", "ωB97M-V": 7.21, "PBE0-D3(BJ)": 7.24, "r²SCAN-D4": 7.3, "B2GP-PLYP-D3(BJ)": 6.92, "CCSD(T)": 7.3}, {"member": "Ni(EtCp)H", "note": "In the reference determinant of CCSD(T), Ni(EtCp)H⁺ is a mixture of spins (⟨S²⟩ is 1.06, against 0.75 for a pure doublet), which makes CCSD(T) and B2GP-PLYP-D3(BJ) less sure.", "ωB97M-V": 7.59, "PBE0-D3(BJ)": 7.53, "r²SCAN-D4": 7.32, "B2GP-PLYP-D3(BJ)": 7.69, "CCSD(T)": 7.46}], "agreement": {"margin": 0.05, "all methods": {"on_each_member's_sign": {"agree": 2, "disagree": 0}, "on_each_pair's_order": {"agree": 0, "disagree": 0, "too_close_to_tell": 1}}, "PBE0-D3(BJ) against ωB97M-V": {"on_each_member's_sign": {"agree": 2, "disagree": 0}, "on_each_pair's_order": {"agree": 1, "disagree": 0}, "mean_difference": -0.015, "mean_absolute_difference_as_percent_of_the_mean_size": 0.6, "mean_absolute_difference_in_changes_between_members_as_percent_of_their_mean_size": 23.7}, "r²SCAN-D4 against ωB97M-V": {"on_each_member's_sign": {"agree": 2, "disagree": 0}, "on_each_pair's_order": {"agree": 0, "disagree": 0, "too_close_to_tell": 1}, "mean_difference": -0.09, "mean_absolute_difference_as_percent_of_the_mean_size": 2.4, "mean_absolute_difference_in_changes_between_members_as_percent_of_their_mean_size": 94.7}, "B2GP-PLYP-D3(BJ) against ωB97M-V": {"on_each_member's_sign": {"agree": 2, "disagree": 0}, "on_each_pair's_order": {"agree": 1, "disagree": 0}, "mean_difference": -0.095, "mean_absolute_difference_as_percent_of_the_mean_size": 2.6, "mean_absolute_difference_in_changes_between_members_as_percent_of_their_mean_size": 102.6}, "CCSD(T) against ωB97M-V": {"on_each_member's_sign": {"agree": 2, "disagree": 0}, "on_each_pair's_order": {"agree": 1, "disagree": 0}, "mean_difference": -0.02, "mean_absolute_difference_as_percent_of_the_mean_size": 1.5, "mean_absolute_difference_in_changes_between_members_as_percent_of_their_mean_size": 57.9}}}, {"quantity": "the adiabatic electron affinity, in eV", "methods_and_checks": ["Single points in PySCF, in a triple-zeta basis with diffuse functions (quadruple zeta for CCSD(T)), on ωB97X-D3(BJ) structures, with a shared spin–orbit shift and, unless the value is vertical, zero-point energy. A member may never have been made. Each ion has the lowest form that any start reached. Other isomers weren't searched for, and may lie lower. The check that follows covers only the members that are marked as within it. On 36 measured adiabatic electron affinities of transition metals' compounds (mostly oxides and carbonyls, with only two halides), ωB97M-V is off by a mean of 0.20 eV (9.8%), which passes the limit of 12% that was set beforehand, as do its trends."], "members": [{"member": "Co(EtCp)H", "ωB97M-V": 1.06, "PBE0-D3(BJ)": 0.94, "r²SCAN-D4": 1.16, "B2GP-PLYP-D3(BJ)": 1.41, "CCSD(T)": 1.14}, {"member": "Ni(EtCp)H", "note": "The double hybrid lies 0.62 eV outside the other functionals' range for this value. Either side may be wrong, as where one determinant describes a species badly.", "ωB97M-V": 1.25, "PBE0-D3(BJ)": 1.12, "r²SCAN-D4": 1.05, "B2GP-PLYP-D3(BJ)": 1.86, "CCSD(T)": 1.28}], "agreement": {"margin": 0.05, "all methods": {"on_each_member's_sign": {"agree": 2, "disagree": 0}, "on_each_pair's_order": {"agree": 0, "disagree": 1}}, "PBE0-D3(BJ) against ωB97M-V": {"on_each_member's_sign": {"agree": 2, "disagree": 0}, "on_each_pair's_order": {"agree": 1, "disagree": 0}, "mean_difference": -0.125, "mean_absolute_difference_as_percent_of_the_mean_size": 10.8, "mean_absolute_difference_in_changes_between_members_as_percent_of_their_mean_size": 5.3}, "r²SCAN-D4 against ωB97M-V": {"on_each_member's_sign": {"agree": 2, "disagree": 0}, "on_each_pair's_order": {"agree": 0, "disagree": 1}, "mean_difference": -0.05, "mean_absolute_difference_as_percent_of_the_mean_size": 13.0, "mean_absolute_difference_in_changes_between_members_as_percent_of_their_mean_size": 157.9}, "B2GP-PLYP-D3(BJ) against ωB97M-V": {"on_each_member's_sign": {"agree": 2, "disagree": 0}, "on_each_pair's_order": {"agree": 1, "disagree": 0}, "mean_difference": 0.48, "mean_absolute_difference_as_percent_of_the_mean_size": 41.6, "mean_absolute_difference_in_changes_between_members_as_percent_of_their_mean_size": 136.8}, "CCSD(T) against ωB97M-V": {"on_each_member's_sign": {"agree": 2, "disagree": 0}, "on_each_pair's_order": {"agree": 1, "disagree": 0}, "mean_difference": 0.055, "mean_absolute_difference_as_percent_of_the_mean_size": 4.8, "mean_absolute_difference_in_changes_between_members_as_percent_of_their_mean_size": 26.3}}}, {"quantity": "the peak of the total cross section for ionisation by electrons, in Å²", "methods_and_checks": ["The binary-encounter-Bethe (BEB) model, on PySCF's Hartree–Fock orbitals with its threshold moved to DFT's ionisation energy, or on G₀W₀'s levels from ωB97X-D3(BJ). Both have core potentials beyond Ne. On 1 measured peak cross section of a transition metal's compound, BEB on Hartree–Fock's levels is off by 0.30 Å² (2.0%), but that is too few to judge."], "members": [{"member": "Co(EtCp)H", "BEB on Hartree–Fock's levels": 18.6, "BEB on G₀W₀'s levels": 20.9}, {"member": "Ni(EtCp)H", "BEB on Hartree–Fock's levels": 18.4, "BEB on G₀W₀'s levels": 20.7}], "agreement": {"BEB on G₀W₀'s levels against BEB on Hartree–Fock's levels": {"on_each_member's_sign": {"agree": 2, "disagree": 0}, "on_each_pair's_order": {"agree": 1, "disagree": 0}, "mean_difference": 2.3, "mean_absolute_difference_as_percent_of_the_mean_size": 12.4, "mean_absolute_difference_in_changes_between_members_as_percent_of_their_mean_size": 0.0}}}, {"quantity": "the mean static electronic polarisability, in Å³", "methods_and_checks": ["ωB97M-V without its VV10 term, in PySCF, with all electrons in x2c-TZVPPall and diffuse functions. The polarisability is the electronic part alone, from the dipole in small static fields. The check that follows covers only the members that are marked as within it. On 16 measured polarisabilities (of hydrides, halides, three metallocenes and OsO4), ωB97M-V is off by a mean of 0.31 Å³ (3.6%), which passes the limit of 6% that was set beforehand, as do its trends."], "members": [{"member": "Co(EtCp)H", "ωB97M-V": 15.8}, {"member": "Ni(EtCp)H", "ωB97M-V": 15.6}]}]}